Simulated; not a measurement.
{"formula": "NaMnPaS4", "space_group": "Imma", "property": "electric field gradients and quadrupole couplings", "method": {"name": "r²SCAN", "program": "dft", "known_error": "In our tests on 74 crystals, none a known magnet or with a U, 83 quadrupole couplings lay typically 10% from the measured ones, but small ones can be far off, and in four salts with nearly degenerate d orbitals Fe's Mössbauer splittings were mostly 1.6 to 3 times too large."}, "notes": ["The gradients are for atoms at rest. Vzz is the tensor's principal value of largest size. A coupling is the size of eQVzz/h, for the isotope's tabulated quadrupole moment Q (Stone, IAEA, INDC(NDS)-0833, 2021). A site's number counts its element's sites in the structure's order.", "Spin–orbit coupling is left out, which can move the gradients at and beside Pa. In our tests it moved some heavy elements' by next to nothing, and Bi's in Bi₂Se₃ by over half.", "The gradients are those of the magnetic state, whose order, uneven filling of the orbitals or slight distortion can give a site a gradient or an asymmetry that the structure's symmetry forbids. Where it makes a site's atoms differ, the largest is given. An NQR line leaves out the hyperfine field of that order, which would split it.", "The remaining notes are on the crystal's structure and ground state.", "Few compounds of Pa have been made, so a missing competing phase is likelier than usual.", "With spin–orbit coupling a gap in r²SCAN is usually too narrow, so it needn't be nearer the real one than the gap without.", "r²SCAN can choose the wrong magnetic order, or give one to a crystal that really has none."], "caution": "Some of these results are doubtful; see the notes after them.", "values": {"sites": {"Na": {"Vzz_1e21_V_per_m2": -0.88, "asymmetry": 0.32, "Vzz_axis": "along b", "isotope": "23Na", "quadrupole_coupling_size_MHz": 2.21, "highest_NQR_line_MHz": 1.12}, "Mn": {"Vzz_1e21_V_per_m2": 2.49, "asymmetry": 0.87, "isotope": "55Mn", "quadrupole_coupling_size_MHz": 19.9, "highest_NQR_line_MHz": 5.36}, "Pa": {"Vzz_1e21_V_per_m2": null}, "S1": {"Vzz_1e21_V_per_m2": -3.08, "asymmetry": 0.89, "isotope": "33S", "quadrupole_coupling_size_MHz": 5.16, "highest_NQR_line_MHz": 2.9}, "S2": {"Vzz_1e21_V_per_m2": 1.93, "asymmetry": 0.58, "isotope": "33S", "quadrupole_coupling_size_MHz": 3.24, "highest_NQR_line_MHz": 1.71}}}, "structure": {"cell": {"a": 7.739, "b": 8.389, "c": 10.373}, "sites": [["Na", "4e", 0, 0.25, 0.6612], ["Mn", "4c", 0.25, 0.25, 0.25], ["Pa", "4a", 0, 0, 0], ["S", "8h", 0, 0.0477, 0.2472], ["S", "8i", 0.2186, 0.25, 0.9938]], "relaxed_in": "r²SCAN", "starting_structure": "a calculated one from the Alexandria database"}, "ground_state": {"method": "r²SCAN", "program": "dft", "energy_above_hull_meV_per_atom": 43, "magnetic_order": "antiferromagnetic"}, "notes_on_the_results": {"notes": ["In 10²¹ V/m², Vzz comes out as +33.8 (asymmetry 0.98) at Pa. That isn't given as a value, since the f shell may be partly filled, and this calculation can't be relied on for which of its orbitals are filled.", "Where the asymmetry is near 1, Vzz's sign and axis say little.", "The remaining notes are on the crystal's structure and ground state.", "Without a U, the gap in r²SCAN of a compound with moments on an open d shell can be several times too narrow."]}, "run_times": {"this_property": ["r²SCAN single point with electric field gradients (28 atoms, 64 k-points, spin-polarised): 53 s on 16 vCPUs (Intel Xeon)."]}}